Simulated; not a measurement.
{"title": "The resistivity that dilute Li adds to Ta", "method": "Plane-wave PAW DFT in our DFT code, at 570 eV with a Fermi–Dirac smearing of 0.1 eV. In a small cell of 64 sites, r²SCAN relaxed each defect from one or more shaken starts with no symmetry, and the lowest end was searched for lower electronic and magnetic states in each functional but LAK, which is run without spin, and only where r²SCAN finds no moment. A moment that gains under 0.01 eV is dropped. That form, and up to two within 0.2 eV of it, were then relaxed with their symmetry held in a large cell of 216 sites at the crystal's own lattice, which chose between them. The resistivity is that of a lone defect in the infinite metal, to all orders in the large cell's self-consistent potential (on 4×4×4 k-points), and is averaged over its equivalent sites and orientations. One at.% is one defect for each 100 of the crystal's atoms. PBEsol, RPBE and LAK take the same structure, scaled to their own volume of the crystal. It's the cold, dilute limit, with no phonons, clusters or Kondo effect, and with no spin–orbit coupling unless that is named.", "our tests": "In our r²SCAN tests on about ten symmetric defects in six good metals, a denser mesh or a smearing of 0.04 eV changed the resistivity by at most 2%, and a cell of half the size by at most 4% (or 5% for one very weak scatterer). On 28 impurities' places, about twice as many fresh starts of the same kinds found nothing lower by more than about 0.01 eV, but other kinds of start often did. The functionals' spread is no bound on the error. Where H, B, C, N, O, F, P, S, Cl or Ar stands for a host atom, it was also searched from farther off that site. That found a lower form or pair at about one site in five, as their records say. Other guests had that search only in a few roomy hosts. About 600 of the searched sites also had a wider search in VASP, which led to a still lower form or pair at about 4% of them, so some of the rest probably have one too.", "lab check": "This method passed its lab check on elemental metals. The main method differed from the measured residual resistivities of 67 solutes and vacancies, in 12 elemental metals, by 30% on average, where our limit for passing is 35%. The 6 vacancies were off by a factor of 1.6 on average (5 too high), and the 12 solutes in cobalt by a factor of 1.6 on average (11 too low). The worst was a magnetic solute, too low by a factor of 4.9 in r²SCAN, but within a quarter in three other functionals. The main method differed from 6 less certain values, among them Ru's only two, by a factor of 2.3 on average. We found no measurement for Rh, Ir or a compound.", "host": {"formula": "Ta", "structure": "bcc", "space group": "Im-3m (229)", "a, b and c in r²SCAN, Å": [3.305, 3.305, 3.305]}, "defects": [{"defect": "Li on the Ta site", "the added resistivity in the dilute limit, in µΩ·cm per at.%, as a mean over directions": {"r²SCAN": 4.63, "PBEsol": 4.39, "RPBE": 4.66, "LAK": 5.36}, "the methods' range, as % of their mean": 20, "that resistivity from the small cell, in r²SCAN": {"relaxed": 4.61, "with the host's atoms left on their sites": 4.47, "relaxed, with spin–orbit coupling": 4.72}, "the relaxed defect, in r²SCAN": {"nearest atoms' distances from it, Å (and those of their sites in the perfect crystal)": ["8 Ta at 2.85 (2.86)", "6 Ta at 3.34 (3.31)"], "largest move of a host atom, Å": 0.03, "swelling of the crystal at a fixed number of sites, Å³, from the stress": -3.2, "Bader charge, e": 0.82}, "search": {"starts": 1}}], "series": ["The resistivity of Li in place of an atom in conductors for wiring", "The resistivity of foreign atoms on the Ta site of Ta"], "structures, in r²SCAN": {"crystal": {"primitive vectors, Å": [[-1.6527, 1.6527, 1.6527], [1.6527, -1.6527, 1.6527], [1.6527, 1.6527, -1.6527]], "atoms, Å": ["Ta 0 0 0"], "supercell, in primitive vectors": [[6, 0, 0], [0, 6, 0], [0, 0, 6]]}, "Li on the Ta site": {"place in the crystal, Å": [0.0, 0.0, 0.0], "nearest atoms, from there": ["Li 0 0 0", "Ta 1.645 1.645 -1.645", "Ta -1.645 -1.645 1.645", "Ta 1.645 -1.645 1.645", "Ta -1.645 1.645 -1.645", "Ta -1.645 1.645 1.645", "Ta 1.645 1.645 1.645", "Ta 1.645 -1.645 -1.645", "Ta -1.645 -1.645 -1.645", "Ta 3.335 0 0", "Ta -3.335 0 0", "Ta 0 3.335 0", "Ta 0 0 3.335", "Ta 0 -3.335 0", "Ta 0 0 -3.335", "Ta 0 -3.296 3.296", "Ta 0 3.296 -3.296", "Ta -3.296 0 3.296", "Ta 3.296 3.296 0", "Ta 3.296 0 3.296", "Ta -3.296 3.296 0", "Ta 0 3.296 3.296", "Ta 0 -3.296 -3.296", "Ta 3.296 0 -3.296", "Ta 3.296 -3.296 0", "Ta -3.296 0 -3.296", "Ta -3.296 -3.296 0"]}}, "run_times": ["r²SCAN relaxation of the perfect crystal in our DFT code (1 atoms): 8 s on 8 vCPUs (AMD EPYC).", "r²SCAN relaxations from several starts, without symmetry, in our DFT code (64 atoms): 1,745 s on 16 vCPUs (Intel Xeon 6975P-C).", "r²SCAN search for lower electronic states in our DFT code (64 atoms): 2,846 s on 16 vCPUs (Intel Xeon 6975P-C).", "PBEsol stresses of the perfect crystal, for its volume, in our DFT code (1 atoms): 8 s on 8 vCPUs (AMD EPYC).", "PBEsol search for lower electronic states in our DFT code (64 atoms): 1,383 s on 16 vCPUs (Intel Xeon 6975P-C).", "RPBE stresses of the perfect crystal, for its volume, in our DFT code (1 atoms): 8 s on 8 vCPUs (AMD EPYC).", "RPBE search for lower electronic states in our DFT code, in which at least one calculation stopped for want of memory: 745 s on 16 vCPUs (Intel Xeon).", "RPBE search for lower electronic states in our DFT code (64 atoms): 25 s on one H100.", "r²SCAN relaxation in our DFT code (216 atoms): 594 s on 16 vCPUs (Intel Xeon 6975P-C).", "r²SCAN residual resistivity in our DFT code, in which at least one calculation stopped for want of memory: 737 s on 16 vCPUs (Intel Xeon 6975P-C).", "r²SCAN residual resistivity in our DFT code (216 atoms): 50 s on one H100.", "PBEsol residual resistivity in our DFT code, in which at least one calculation stopped for want of memory: 593 s on 16 vCPUs (Intel Xeon 6975P-C).", "PBEsol residual resistivity in our DFT code (216 atoms): 43 s on one H100.", "RPBE residual resistivity in our DFT code, in which at least one calculation stopped for want of memory: 602 s on 16 vCPUs (Intel Xeon 6975P-C).", "RPBE residual resistivity in our DFT code (216 atoms): 35 s on one H100.", "LAK stresses of the perfect crystal, for its volume, in our DFT code (1 atoms): 8 s on 8 vCPUs (AMD EPYC).", "LAK residual resistivity in our DFT code, in which at least one calculation stopped for want of memory: 208 s on 16 vCPUs (Intel Xeon 6975P-C).", "LAK residual resistivity in our DFT code (216 atoms): 43 s on one H100.", "r²SCAN residual resistivity in our DFT code, 2 runs (64 atoms): 193 to 200 s each on 16 vCPUs (AMD EPYC 9755).", "r²SCAN+SOC residual resistivity in our DFT code, in which at least one calculation stopped for want of memory: 1,023 s on 16 vCPUs (AMD EPYC 9755).", "r²SCAN+SOC residual resistivity in our DFT code (64 atoms): 35 s on one H100.", "r²SCAN single point on the perfect supercell in our DFT code, 2 runs (64 to 216 atoms): 75 to 311 s each on 16 vCPUs (Intel Xeon, Intel Xeon 6975P-C).", "PBEsol single point on the perfect supercell in our DFT code (216 atoms): 241 s on 16 vCPUs (Intel Xeon 6975P-C).", "RPBE single point on the perfect supercell in our DFT code (216 atoms): 141 s on 16 vCPUs (AMD EPYC).", "r²SCAN stresses of the perfect crystal, for its volume, in our DFT code (1 atoms): 9 s on 8 vCPUs (AMD EPYC)."]}